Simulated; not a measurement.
{"formula": "Zn5TeSe4", "space_group": "I-4m2", "property": "surface energy and band edges", "of": {"face": "(1 0 0)", "termination": "Zn5TeSe4, with Zn5TeSe4 at 2.04 Å beneath it as cut"}, "method": {"name": "r²SCAN on a slab, with HSE06 for the band edges that are marked so", "program": "dft", "known_error": "In our tests on ten faces, ionisation energies were on average 0.4 eV off in HSE06 and 0.8 in r²SCAN, and up to 1.1 and 1.7 too low (MgO), and seven faces' affinities 0.3 and 0.4 eV off on average, and up to 0.9 and 1.2; the surface energy is untested."}, "notes": ["The cut breaks 6.8 Zn–Se (2.47 Å) and 1.7 Zn–Te (2.60 Å) bonds per nm², for the two new faces together.", "The slab is bare and stoichiometric. A learned potential (PET-OMat) chose its cut and starting positions, from which r²SCAN relaxed it, with its middle held. A reconstruction may have been missed.", "The remaining notes are on the crystal's structure and ground state.", "The gap in r²SCAN is typically 20 to 30% too narrow, by our tests.", "With spin–orbit coupling a gap in r²SCAN is usually too narrow, so it needn't be nearer the real one than the gap without."], "values": {"surface_energy_J_per_m2": 0.39, "ionisation_energy_eV": 5.59, "electron_affinity_eV": 4.01, "ionisation_energy_hse06_eV": 5.89, "electron_affinity_hse06_eV": 3.82, "gap_at_face_eV": 1.58, "tensile_surface_stress_averaged_over_directions_N_per_m": 0.3, "outer_atoms_move_out_from_slab_middle_A": {"Zn": {"least": -0.54, "greatest": -0.37}, "Te": 0.34, "Se": 0.1}}, "structure": {"cell": {"a": 4.078, "c": 28.681}, "sites": [["Zn", "2a", 0, 0, 0], ["Zn", "4e", 0, 0, 0.1937], ["Zn", "4e", 0, 0, 0.4033], ["Te", "2c", 0, 0.5, 0.25], ["Se", "4f", 0, 0.5, 0.0483], ["Se", "4f", 0, 0.5, 0.6451]], "relaxed_in": "r²SCAN", "starting_structure": "a calculated one from the Materials Project", "slab": {"atoms": 80, "thickness_A": 16.3, "surface_cell": {"a": 4.08, "b": 28.68, "gamma": 90.0}}}, "ground_state": {"method": "r²SCAN", "program": "dft", "energy_above_hull_meV_per_atom": 15, "magnetic_order": "none"}, "notes_on_the_results": {"notes": ["The values leave out spin–orbit coupling, which takes the crystal's gap from 1.58 to 1.37 eV, and can move both band edges."]}, "run_times": {"this_property": ["The learned potential PET-OMat, first guess at the structure, which DFT may not use (10 atoms): 7 s on 4 vCPUs (Intel Xeon).", "The learned potential PET-OMat, screening and relaxations of candidate slabs, 4 runs (at most 128 atoms): from 22 s (1 face) to 3.3 min (14 faces) on 16 vCPUs, summing to 5.3 min.", "r²SCAN relaxation in a fixed cell, 10 runs (cell with vacuum): from 9 s (20 atoms, 9 k-points, 3 steps) to 91 s (90 atoms, 3 k-points, 5 steps) on 16 vCPUs (AMD EPYC), summing to 6.1 min.", "r²SCAN single point, 17 runs: from 21 s (40 atoms, 16 k-points, cell with vacuum) to 4.0 min (50 atoms, 56 k-points, cell with vacuum) on 16 vCPUs (AMD EPYC), summing to 20 min.", "r²SCAN single point, 11 runs: from 12 s (10 atoms, 48 k-points) to 85 s (50 atoms, 3 k-points, cell with vacuum) on 4 vCPUs (AMD EPYC), summing to 5.8 min.", "r²SCAN single point with band energies, 5 runs (cell with vacuum): from 53 s (40 atoms, 16 k-points, bands at 28 k-points) to 3.5 min (90 atoms, 4 k-points, bands at 13 k-points) on 16 vCPUs (AMD EPYC), summing to 9.7 min.", "r²SCAN single point with band energies, 2 runs (10 atoms, bands at 1 k-point): 8 s (25 k-points) and 10 s (49 k-points) on 4 vCPUs (AMD EPYC).", "HSE06 single point (10 atoms, 49 k-points): 18 s on 16 vCPUs (AMD EPYC).", "HSE06 single point (60 atoms, 3 k-points, cell with vacuum): 87 min on 32 vCPUs (AMD EPYC).", "HSE06 single point, 4 runs (cell with vacuum): from 4.1 min (20 atoms, 9 k-points) to 35 min (50 atoms, 3 k-points) on 16 vCPUs (AMD EPYC), summing to 50 min.", "Together these used 71 vCPU-hours.", "These runs were for 7 cuts of its faces together."]}}